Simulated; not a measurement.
{"material": "amorphous Si₆₄N₃₆ at 2.738 g/cm³", "family": "covalent amorphous films", "design": {"base": "Si", "second": "N", "second_percent": 36, "third": null, "third_percent": 0, "fourth": null, "fourth_percent": 0, "packing": 102}, "nominal_atomic_percent": {"N": 36.0, "Si": 64.0}, "method": "One cell of this glass, which learned potentials quenched from the melt and DFT then relaxed. One cell's values scatter about the glass's. Springs hindered gas molecules from forming while it was hot, and where there is Si they also hinder any O from bonding to C or H. The density is an input. So fast a quench leaves far more dangling bonds than a real film has, and the composition may really crystallise or unmix. VASP then calculated the cells in r²SCAN+rVV10 at one k-point, without spin. A cell counts as relaxed if no force is over 0.15 eV/Å. A learned potential proposes how the ions follow a strain or a field, and directions in which it slides are pinned. That can leave one cell's modulus a fifth too high. The moduli are Voigt's averages, an upper bound. Neighbours are counted within 0.4 Å of the sum of their covalent radii but not across four-membered rings, and their means are over the atoms other than hydrogen. The mean bond length averages each kind of bond's median, and leaves out bonds to hydrogen. The formation energy is from the elements' crystals and molecules, whose runs had their own cutoff and k-meshes, with no correction. The electrons' responses are plain r²SCAN's. The spectrum is of independent electrons on a finer mesh, with the empty bands raised by HSE06's shift. The index is at 633 nm, from ε∞ in a finite field, with that spectrum's dispersion. A defect's absorption can pull a cell's index below √ε∞.", "check_against_measurements": {"summary": "Against measurements on deposited films, at their measured densities, this method's mean error, and its root-mean-square error in a change, were: Young's modulus 15% high and 31% (9 cases, and 4 with no value); index 31% high and 76% (10 cases, and 7 with no value); dielectric constant κ 4% low and 23% (13 cases, and 1 with no value). Over amorphous materials of all sorts, they were 1% high and 2% for 50 bond lengths, and 1% high and 13% for 53 coordination numbers. The index did no better than predicting no change. No formation energy or thermal conductivity was compared.", "properties": {"Young's modulus": {"bar": "missed, with an error in a change of 31%, against a bar of 22% and 143% for predicting no change", "least_change_taken_as_resolved": "37%"}, "dielectric constant κ": {"bar": "missed, with an error in a change of 23%, against a bar of 15% and 40% for predicting no change", "least_change_taken_as_resolved": "27%"}, "mean bond length": {"bar": "missed, with an error in a change of 2.7% among films, against a bar of 2% and 22% for predicting no change", "least_change_taken_as_resolved": "4%"}, "mean coordination number": {"bar": "missed, with an error in a change of 13% (15% among films), against a bar of 10% and 69% for predicting no change", "least_change_taken_as_resolved": "17%"}}, "failed": {"refractive index": "an error in a change of 76%, against a bar of 3.5% and 18% for predicting no change"}}, "atoms_in_the_cell": {"N": 36, "Si": 64}, "density_g_per_cm3": 2.738, "youngs_modulus_gpa": 186.342, "mean_coordination": 3.64, "mean_bond_length_angstrom": 2.004, "formation_energy_ev_per_atom": -0.509, "pressure_gpa": -1.463, "bulk_modulus_gpa": 121.469, "shear_modulus_gpa": 74.877, "failures": [], "structure_from_the_learned_potential": {"cubic_cell_side_angstrom": 11.176, "positions_angstrom": {"N": [[6.323, 6.728, 11.052], [9.462, 2.399, 9.945], [4.618, 10.794, 5.052], [2.28, 10.43, 1.221], [3.691, 0.111, 7.727], [2.636, 2.014, 1.512], [7.76, 0.409, 8.825], [1.627, 10.529, 9.505], [4.805, 8.455, 3.431], [7.386, 9.29, 4.495], [6.624, 0.494, 0.271], [9.078, 10.521, 11.107], [10.808, 4.546, 8.802], [4.688, 11.128, 2.19], [4.83, 2.703, 8.472], [3.763, 0.836, 10.528], [8.835, 7.728, 0.322], [8.879, 4.689, 0.566], [6.949, 9.217, 10.081], [2.253, 4.983, 9.943], [3.774, 8.55, 6.722], [9.153, 1.945, 1.395], [5.767, 7.286, 8.399], [6.782, 9.213, 1.667], [0.139, 9.056, 0.184], [7.384, 0.51, 2.966], [11.063, 6.308, 10.788], [0.229, 0.767, 0.465], [5.986, 9.899, 7.555], [9.676, 11.047, 4.417], [4.117, 9.271, 9.675], [8.456, 6.079, 9.326], [8.664, 9.333, 7.144], [7.45, 0.448, 5.9], [10.6, 7.252, 7.789], [0.266, 3.514, 0.244]], "Si": [[2.829, 5.265, 3.519], [4.11, 10.06, 3.536], [6.356, 10.917, 1.77], [10.911, 4.54, 4.685], [1.795, 10.421, 3.023], [10.259, 6.093, 3.138], [7.577, 10.78, 10.337], [0.735, 10.341, 7.941], [3.601, 4.49, 10.981], [1.901, 2.671, 6.541], [5.83, 4.157, 8.138], [9.29, 6.178, 10.904], [4.541, 10.123, 6.665], [1.717, 4.969, 5.743], [1.291, 8.405, 4.235], [4.405, 1.4, 5.032], [9.709, 5.799, 8.13], [2.656, 6.313, 8.817], [10.442, 10.253, 3.057], [5.917, 3.543, 2.128], [7.506, 10.672, 7.349], [2.024, 8.726, 6.455], [10.156, 8.154, 4.163], [6.812, 6.155, 3.192], [0.346, 2.602, 3.476], [8.362, 8.384, 5.665], [7.951, 2.219, 2.657], [4.663, 6.505, 0.442], [6.463, 2.238, 0.086], [5.691, 8.921, 8.955], [2.143, 1.513, 4.448], [3.339, 10.788, 9.349], [1.065, 10.507, 11.163], [10.069, 1.491, 4.927], [10.007, 8.869, 8.24], [1.265, 6.712, 2.511], [9.74, 8.987, 10.665], [7.888, 2.077, 9.334], [9.698, 3.18, 0.265], [3.474, 3.525, 1.91], [0.583, 4.79, 10.266], [7.789, 2.125, 5.54], [5.85, 3.18, 4.507], [0.037, 1.393, 7.081], [5.333, 5.129, 6.06], [3.453, 0.513, 1.067], [3.203, 7.889, 10.399], [6.664, 6.134, 9.384], [1.058, 6.806, 7.258], [0.931, 2.2, 1.191], [9.089, 4.887, 6.124], [4.46, 2.437, 10.16], [6.57, 8.449, 3.22], [7.928, 3.353, 7.414], [4.395, 6.952, 7.307], [7.169, 8.196, 0.297], [4.559, 6.776, 2.852], [8.443, 4.768, 2.286], [9.85, 0.354, 1.096], [10.139, 2.968, 8.47], [7.337, 6.231, 5.473], [3.909, 1.801, 7.277], [7.937, 10.89, 4.403], [1.011, 7.547, 0.283]]}}, "structure_relaxed_by_dft": {"cubic_cell_side_angstrom": 11.176, "positions_angstrom": {"N": [[6.314, 6.723, 11.057], [9.467, 2.408, 9.942], [4.595, 10.794, 5.04], [2.308, 10.386, 1.163], [3.72, 0.134, 7.734], [2.627, 1.985, 1.532], [7.728, 0.424, 8.803], [1.639, 10.536, 9.485], [4.798, 8.445, 3.442], [7.397, 9.294, 4.49], [6.665, 0.521, 0.264], [9.089, 10.533, 11.058], [10.779, 4.54, 8.831], [4.704, 11.11, 2.171], [4.865, 2.701, 8.488], [3.775, 0.861, 10.525], [8.836, 7.742, 0.308], [8.883, 4.703, 0.555], [6.932, 9.223, 10.082], [2.248, 4.994, 9.942], [3.764, 8.555, 6.745], [9.144, 1.955, 1.397], [5.756, 7.274, 8.404], [6.788, 9.225, 1.667], [0.14, 9.049, 0.168], [7.389, 0.523, 2.97], [11.067, 6.308, 10.792], [0.228, 0.754, 0.469], [5.989, 9.886, 7.533], [9.686, 11.035, 4.417], [4.121, 9.282, 9.676], [8.444, 6.091, 9.318], [8.668, 9.344, 7.135], [7.461, 0.456, 5.887], [10.588, 7.264, 7.801], [0.272, 3.502, 0.258]], "Si": [[2.802, 5.228, 3.511], [4.084, 10.062, 3.512], [6.367, 10.93, 1.757], [10.941, 4.514, 4.686], [1.779, 10.32, 2.975], [10.218, 6.067, 3.171], [7.579, 10.782, 10.314], [0.769, 10.342, 7.93], [3.571, 4.497, 11.011], [1.932, 2.817, 6.653], [5.84, 4.144, 8.115], [9.298, 6.195, 10.894], [4.538, 10.132, 6.657], [1.711, 5.026, 5.785], [1.323, 8.368, 4.201], [4.331, 1.401, 5.012], [9.709, 5.804, 8.144], [2.614, 6.357, 8.857], [10.462, 10.289, 3.027], [5.879, 3.485, 2.083], [7.501, 10.675, 7.332], [2.022, 8.717, 6.429], [10.168, 8.171, 4.127], [6.809, 6.191, 3.194], [0.376, 2.566, 3.518], [8.396, 8.387, 5.655], [7.917, 2.223, 2.638], [4.652, 6.503, 0.469], [6.47, 2.255, 0.07], [5.688, 8.921, 8.943], [2.005, 1.402, 4.696], [3.353, 10.81, 9.351], [1.073, 10.499, 11.143], [10.123, 1.451, 4.971], [10.018, 8.893, 8.219], [1.219, 6.648, 2.531], [9.746, 8.994, 10.641], [7.903, 2.086, 9.304], [9.7, 3.182, 0.264], [3.476, 3.482, 1.933], [0.582, 4.785, 10.275], [7.778, 2.135, 5.504], [5.825, 3.156, 4.465], [0.126, 1.412, 7.063], [5.355, 5.158, 6.025], [3.459, 0.497, 1.064], [3.215, 7.923, 10.428], [6.656, 6.127, 9.393], [1.052, 6.835, 7.289], [0.922, 2.174, 1.218], [9.134, 4.877, 6.133], [4.464, 2.469, 10.188], [6.574, 8.457, 3.226], [7.924, 3.351, 7.383], [4.369, 6.95, 7.324], [7.164, 8.201, 0.301], [4.544, 6.754, 2.872], [8.397, 4.824, 2.251], [9.834, 0.344, 1.099], [10.175, 2.944, 8.466], [7.372, 6.223, 5.47], [3.921, 1.818, 7.284], [7.952, 10.89, 4.394], [1.011, 7.542, 0.312]]}}, "run_times": ["melt and quenches on learned NEPs in LAMMPS, and an anneal on PET-MAD-S 1.6, 6 runs (100 atoms): 2,907 to 4,943 s each on 4 vCPUs (AMD EPYC, Intel Xeon).", "r²SCAN+rVV10 relaxation in VASP, 6 runs (100 atoms): 322 to 1,342 s each on 16 vCPUs (AMD EPYC, Intel Xeon).", "r²SCAN response to a field in VASP, 4 runs (100 atoms): 1,387 to 5,710 s each on 16 vCPUs (AMD EPYC, Intel Xeon).", "r²SCAN+rVV10 force constants in VASP, 4 runs (100 atoms): 478 to 1,038 s each on 16 vCPUs (AMD EPYC).", "r²SCAN+rVV10 elastic constants in VASP, 6 runs (100 atoms): 692 to 1,245 s each on 16 vCPUs (AMD EPYC).", "HSE06 levels in VASP, 4 runs (100 atoms): 97 to 225 s each on 16 vCPUs (AMD EPYC, Intel Xeon).", "r²SCAN optical spectrum in VASP, 4 runs (100 atoms): 484 to 683 s each on 16 vCPUs (AMD EPYC)."]}